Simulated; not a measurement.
{"step": "SiH2I2* → SiH2I* + I*", "covered_by": "I*, 10 in the cell, or 6.5 a nm²", "face": "TaSi₂(10-12)", "about": "Part of a network of reactions for the thermal atomic layer deposition of TaSi2 on itself. The slab was cut from the crystal at rev-vdW-DF2's lattice (a = 4.800, c = 6.586 Å), and is 7.6 Å thick, with its lowest 52% of atoms held and Si outermost. In rev-vdW-DF2 it had the lowest surface energy of 24 endings of 6 low-index faces that aren't polar, each in its smallest cell, at chemical potentials midway between those of the film's equilibria with its two neighbouring solids. In rev-vdW-DF2's tests of this slab with Cl, CO and an adatom, a finer k-mesh than the energies' moved an energy of adsorption by up to 0.009 eV (0.6%), a wider cell (where the site was the same) by 0.01 eV (0.7%), and more held layers by 0.06 eV (3.8%), where the percentages are of those energies' mean size.", "method": "Plane-wave PAW DFT in our DFT code. rev-vdW-DF2 made the structures and vibrations, from starts that learned potentials proposed, and r²SCAN+rVV10, optB88-vdW and RPBE are single points on those structures. optB88-vdW is close kin to rev-vdW-DF2, so their agreement shows little. RPBE has no dispersion, so it binds large fragments too weakly, to the slab and to each other. A star marks what is adsorbed. Energies are electronic, with no zero-point energy unless they say so. PET-MAD ran with D3 dispersion. The slab is Ta27Si60, with its lowest 45 atoms held, in a cell of 1.53 nm² by 25 Å, with a dipole correction. Its k-mesh is 2×2 shifted for structures and 3×3 shifted for energies, which are extrapolated from a Gaussian smearing of 0.2 eV. Each energy had a search for lower electronic states. rev-vdW-DF2's also tested for a magnet, and the other methods have spin only where it found one. In a bond or a structure the slab's atoms are marked (s) and the layer's (l), and z is from the slab's highest atom under the layer alone. Atoms count as bonded within 1.22 times the sum of their covalent radii plus 0.1 Å, and hollows of different stacking aren't told apart. Wavenumbers are with the slab held still, so by the reduced mass the stretch of a bond to one of its atoms is too low, by up to about half where that atom is much the lighter. The layer is held still too, so the stretch of a heavy atom's bond to one of its light atoms can be several times too low. The layer's copies are spectators, and whatever the equation names is added to them. Every structure has that same count, which stay whole on the slab but are arranged anew, and its energy is taken against the layer alone, as its own search arranged it, which needn't be the lowest way. What is added can squeeze the spectators into the rest of a small cell, which can cost more than on a wide face at this coverage. Only a metal atom that is added, bare or in a complex, may bond to spectators, and not if one of its ligands is their like. Any other bond to one counts as another species, and so as another step. Whether such a layer would form, or last at a process's temperature, isn't tested here. Each reactant and product is at its lowest found, in a cell of its own with the whole layer. But SiH2I2* was sought by landing the free molecule, so a lower form may lie behind a barrier. A path may pass through such a form, and the values still count from the given one.", "the_layer_alone_in_rev-vdW-DF2": {"copies_by_their_bonds": {"I to 1 Si and 1 Ta": 5, "I to 1 Si": 4, "I to 1 Ta": 1}, "it_rebuilds_the_face": "It moves atoms of the slab by up to about 0.8 Å."}, "search": "The learned potential PET-MAD began 18 scans and 40 guesses with the bonds half made, tried tops in 64 further arrangements of the spectators, and refined the lowest. Another search began from a low pose of SiH2I2* that DFT had relaxed. DFT tried only the lowest few paths, and a lower one may exist. Moves between sites, of the spectators too, are taken to be faster than the step.", "known_errors": ["Against 15 barriers of small molecules on Ru, Rh, Ir and NiAl, derived from measurements (three are those of functionals that match molecular beams, one of them RPBE), the mean absolute error was 0.41 eV (46% of the mean size) in rev-vdW-DF2, 0.50 (55%) in r²SCAN+rVV10, 0.35 (39%) in optB88-vdW and 0.16 (18%) in RPBE. On average rev-vdW-DF2 put the 7 from the gas 0.56 eV (77%) too low, the 5 splittings on the surface 0.29 eV (31%) too low and the 3 recombinations 0.28 eV (22%) too high. In rev-vdW-DF2, 29 differences between them of over 0.2 eV (0.87 on average) were 58% off, and 86% had the right sign. So rev-vdW-DF2 missed our pass mark (0.2 eV and 25%, with differences under 50% off and 85% right in sign). RPBE met it. Trends between faces are barely tested. No measured case had a halogen, a precursor or a large ligand, or was on Mo or a silicide.", "That check is of clean faces. Among spectators only two values were checked, water's binding among O on Ru and CO's barrier to burning among O on Rh (with 0.44 of a layer, against the measured 0.5), and the mean absolute error was 0.18 eV (20% of the mean size) in rev-vdW-DF2, 0.33 (37%) in r²SCAN+rVV10, 0.18 (21%) in optB88-vdW and 0.27 (30%) in RPBE. These are too few for a pass.", "A lower arrangement may exist. A fragment that is no step's reactant has seldom had such a start.", "Of 161 random states and tops on covered faces, a search twice as long from another seed found one lower by over 0.1 eV for 29 (18%), by 1.12 eV at most, and only a higher one for 25. It found one for 1 of the 2 that had none.", "In 14 random cases with no spin in the narrower cells, VASP's r²SCAN+rVV10 gave the saddles' heights over their two ends within 0.008 eV of this program's on average (1.0% of their mean size), and 0.04 eV at worst."], "outcome": "The top is a saddle that was converged on DFT's forces, with a negative curvature along its mode. DFT relaxations from its two sides gave the structures before and after it. Those could stop at 0.05 eV/Å, so either may be a shelf and no true minimum.", "top_above_the_reactants_eV": {"covered": {"rev-vdW-DF2": 2.25, "r²SCAN+rVV10": 2.59, "optB88-vdW": 2.41, "RPBE": 3.48, "range": "1.23 eV, 46% of their mean size (0.34 eV without RPBE)"}, "clean": {"rev-vdW-DF2": 0.14, "r²SCAN+rVV10": 0.1, "optB88-vdW": 0.31, "RPBE": -0.01}}, "top_above_the_free_molecule_eV": {"covered": {"rev-vdW-DF2": 1.75, "r²SCAN+rVV10": 2.03, "optB88-vdW": 1.83, "RPBE": 3.64, "range": "1.89 eV, 82% of their mean size (0.28 eV without RPBE)", "signs": "agree"}, "clean": {"rev-vdW-DF2": -1.02, "r²SCAN+rVV10": -1.05, "optB88-vdW": -0.83, "RPBE": 0.05}}, "top_above_the_products_eV": {"covered": {"rev-vdW-DF2": 0.95, "r²SCAN+rVV10": 1.03, "optB88-vdW": 0.8, "RPBE": 0.6, "range": "0.43 eV, 51% of their mean size (0.23 eV without RPBE)"}, "clean": {"rev-vdW-DF2": 1.07, "r²SCAN+rVV10": 1.13, "optB88-vdW": 1.21, "RPBE": 0.8}}, "reaction_energy_eV": {"covered": {"rev-vdW-DF2": 1.3, "r²SCAN+rVV10": 1.55, "optB88-vdW": 1.61, "RPBE": 2.88, "range": "1.58 eV, 86% of their mean size (0.31 eV without RPBE)", "signs": "agree"}, "clean": {"rev-vdW-DF2": -0.92, "r²SCAN+rVV10": -1.03, "optB88-vdW": -0.91, "RPBE": -0.8}}, "rise_of_the_top_from_the_clean_face_eV": {"rev-vdW-DF2": 2.77, "r²SCAN+rVV10": 3.08, "optB88-vdW": 2.66, "RPBE": 3.59, "range": "0.93 eV, 31% of their mean size (0.42 eV without RPBE)", "signs": "agree"}, "rates": {"about": "By transition-state theory, at kT/h over the highest in free energy of the top and the two sides, with no tunnelling, diffusion or count of equivalent paths. Where two fragments meet, a constant is per site, and is to be multiplied by both coverages. The adsorbate's atoms vibrate harmonically on a rigid slab, with imaginary modes and those under 50 cm⁻¹ raised to that, which understates the entropy of what is loosely bound. They leave out the layer's own vibrations and the entropy of its arrangements.", "°C": [200, 300, 400], "forward": {"rev-vdW-DF2_zero_point_change_to_the_top_eV": -0.03, "rev-vdW-DF2_prefactor_over_the_top_at_300_°C_per_s": "6.7e+11", "log10_rate_constant_per_s": {"rev-vdW-DF2": [-11.8, -7.6, -4.7], "r²SCAN+rVV10": [-15.4, -10.6, -7.3], "optB88-vdW": [-13.5, -9.1, -6.0], "RPBE": [-24.9, -18.5, -13.9], "range": [13.1, 10.9, 9.2], "range_without_RPBE": [3.6, 3.0, 2.6]}}, "backward": {"rev-vdW-DF2_zero_point_change_to_the_top_eV": -0.01, "rev-vdW-DF2_prefactor_over_the_top_at_300_°C_per_s": "7.0e+12", "log10_rate_constant_per_s": {"rev-vdW-DF2": [2.8, 4.6, 5.9], "r²SCAN+rVV10": [1.9, 3.9, 5.2], "optB88-vdW": [4.4, 5.9, 7.0], "RPBE": [6.5, 7.7, 8.5], "range": [4.6, 3.8, 3.3], "range_without_RPBE": [2.5, 2.0, 1.8]}}, "from_the_gas": {"about": "Of an ideal gas that is trapped at every collision, and then either leaves or takes this step, on 15 sites a nm². It assumes a free way to where the path begins, which may be a ready hole in the layer, so the real chance may be orders of magnitude lower.", "collisions_per_site_and_s_at_10_Pa": [4800.0, 4400.0, 4000.0], "log10_chance_per_collision_if_the_way_in_is_free": {"rev-vdW-DF2": [-24.0, -20.6, -18.1], "r²SCAN+rVV10": [-26.9, -23.0, -20.2], "optB88-vdW": [-24.8, -21.2, -18.7], "RPBE": [-44.1, -37.2, -32.3], "range": [20.1, 16.6, 14.2], "range_without_RPBE": [2.9, 2.4, 2.1]}}}, "in_rev-vdW-DF2": {"apart": {"SiH2I2*": "it lies clear of the slab", "I*": "I to 1 Si and 2 Ta", "SiH2I*": "Si to 1 Si and 1 Ta; H to 1 Ta"}, "along_the_path": {"before": {"eV_against_the_top_on_the_structures_mesh": -1.08, "parting_I1–Si2_Å": 2.5, "bonded": "I to 1 Si"}, "top": {"eV_against_the_top_on_the_structures_mesh": 0.0, "parting_I1–Si2_Å": 3.01, "bonded": "I to 1 Si; Si to 1 Si"}, "after": {"eV_against_the_top_on_the_structures_mesh": -0.88, "parting_I1–Si2_Å": 3.58, "bonded": "I to 2 Si and 1 Ta; Si to 1 Si"}}, "at_the_top": {"bonds_to_the_slab_Å": {"I1–Si(s)": [2.64], "Si2–Si(s)": [2.62]}, "own_bonds_Å": {"I1–Si2": 3.01, "Si2–H3": 1.49, "Si2–H4": 1.5, "Si2–I5": 2.52}, "bader_charge_e": -0.33, "bader_charges_e": {"I1": -0.31, "Si2": 1.7, "H3": -0.63, "H4": -0.63, "I5": -0.47}, "work_function_eV": {"the_layer_alone": 4.92, "with_it": 5.14}, "wavenumbers_cm-1": "7i 36 42 60 81 91 151 182 291 444 657 696 753 2018 2137", "to_the_nearest_spectators_Å": ["H3–I(l) 2.83", "H4–I(l) 2.88", "Si2–I(l) 3.60"], "structure_Å": "I1 0.00 0.00 2.37; Si2 -2.54 -1.56 1.96; H3 -1.77 -2.84 2.06; H4 -3.91 -1.77 1.38; I5 -3.14 -1.09 4.35; Si(s) -1.36 -0.12 0.11; I(l) -1.33 -5.40 0.95; I(l) -6.71 -1.47 1.97; I(l) -4.29 1.57 1.70"}}, "notes": ["SiH2I2* is bound differently on the clean face (I to 1 Si and 1 Ta; Si to 1 Si; I to 1 Ta), so the two faces' values are of unlike states.", "In RPBE the reactant lies above the free molecule at this structure, so barriers and rates from that state mean little there."], "doubts": ["The barrier to getting through the layer from the gas has no estimate here, and may be what limits this step.", "Some of these results are doubtful; see the notes after them."], "notes_on_the_results": {"doubts": ["SiH2I2*, with the layer, moves an atom of the slab by about 0.88 Å, so it doesn't simply lie on the face as that was cut.", "In rev-vdW-DF2 4 of 6 starts of SiH2I2* didn't stay as they were. The lowest of those bonded to a spectator, or changed or pushed off one, 0.01 eV above the given state.", "On PET-MAD 22 of 112 starts of SiH2I2* broke up, so it may split where it reaches the slab, as most of those starts put it in a ready hole in the layer. Its state is only the lowest that stayed whole.", "In rev-vdW-DF2 3 of 5 starts of SiH2I2* on the clean face didn't stay as they were. The lowest of those became SiHI* + H* + I*, 0.74 eV below the given state, which may be short-lived.", "On PET-MAD 26 of 112 starts of SiH2I2* on the clean face broke up, so it may split as it lands. Its state is only the lowest that stayed whole.", "I* on the clean face moves an atom of the slab by 1.39 Å, so it doesn't simply lie on the face as that was cut.", "SiH2I*, with the layer, moves an atom of the slab by about 1.19 Å, so it doesn't simply lie on the face as that was cut."]}, "run_times": ["a search for a fragment's layers with the learned potential PET-MAD (103 atoms): 1,424 s on 16 vCPUs (AMD EPYC).", "anneals by molecular dynamics, and relaxations with a learned potential, and not DFT (97 atoms): 120 s on one shared H100.", "relaxations with a learned potential, and not DFT (97 atoms): 1 s on one shared H100.", "rev-vdW-DF2 relaxation of a slab in our DFT code, 5 runs (97 atoms): 125 to 267 s each on 16 vCPUs (AMD EPYC, Intel Xeon).", "rev-vdW-DF2 single point on a slab in our DFT code, with a search for lower electronic states, 4 runs (97 to 102 atoms): 39 to 442 s each on 16 vCPUs (AMD EPYC).", "a search for a fragment's poses with the learned potential PET-MAD (92 atoms): 1,098 s on 16 vCPUs (AMD EPYC).", "a search for a step's saddles with the learned potential PET-MAD, 3 runs (92 to 102 atoms): 1,123 to 4,214 s each on 16 vCPUs (AMD EPYC, Intel Xeon).", "a search for a fragment's poses among spectators with the learned potential PET-MAD (102 atoms): 2,028 s on 16 vCPUs (Intel Xeon).", "rev-vdW-DF2 search for a saddle and its ends in our DFT code, with the learned potential PET-MAD choosing the steps (102 atoms): 1,891 s on 16 vCPUs (Intel Xeon).", "r²SCAN+rVV10 single point on a slab in our DFT code, with a search for lower electronic states, 2 runs (97 to 102 atoms): 278 to 289 s each on 16 vCPUs (AMD EPYC, Intel Xeon).", "optB88-vdW single point on a slab in our DFT code, with a search for lower electronic states, 2 runs (97 to 102 atoms): 75 to 102 s each on 16 vCPUs (AMD EPYC).", "RPBE single point on a slab in our DFT code, with a search for lower electronic states, 2 runs (97 to 102 atoms): 57 to 97 s each on 16 vCPUs (AMD EPYC).", "rev-vdW-DF2 force constants of an adsorbate by finite differences in our DFT code (102 atoms): 502 s on 16 vCPUs (AMD EPYC)."]}